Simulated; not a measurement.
{"step": "AlH(acac)* → AlH* + acac*", "abbreviations": {"acac": "acetylacetonate, C5H7O2"}, "face": "RuAl(100)", "about": "Part of a network of reactions for the thermal atomic layer deposition of RuAl on itself. The slab was cut from the crystal at rev-vdW-DF2's lattice (a = 2.993 Å), and is 8.8 Å thick, with its lowest 57% of atoms held and Al outermost. In rev-vdW-DF2 it had the lowest surface energy of 8 endings of 5 low-index faces that aren't polar, each in its smallest cell, at chemical potentials midway between those of the film's equilibria with its two neighbouring solids. In rev-vdW-DF2's tests of this slab with Cl, CO and an adatom, a finer k-mesh than the energies' moved an energy of adsorption by up to 0.02 eV (0.9%), a wider cell (where the site was the same) by 0.02 eV (0.9%), and more held layers by 0.02 eV (1.2%), where the percentages are of those energies' mean size.", "method": "Plane-wave PAW DFT in our DFT code. rev-vdW-DF2 made the structures and vibrations, from starts that learned potentials proposed, and r²SCAN+rVV10, optB88-vdW and RPBE are single points on those structures. optB88-vdW is close kin to rev-vdW-DF2, so their agreement shows little, and RPBE has no dispersion, so it binds large fragments too weakly. A star marks what is adsorbed. Each fragment is alone in its cell on a clean face, where a film that grows is crowded and rough. Energies are electronic, with no zero-point energy unless they say so. The slab is Al48Ru36, with its lowest 48 atoms held, in a cell of 1.07 nm² by 27.5 Å, with a dipole correction. Its k-mesh is 2×2 shifted for structures and 3×3 for energies, which are extrapolated from a Gaussian smearing of 0.2 eV. Each energy had a search for lower electronic states. rev-vdW-DF2's also tested for a magnet, and the other methods have spin only where it found one. Wavenumbers are with the slab held still, so by the reduced mass the stretch of a bond to one of its atoms is too low, by up to about half where that atom is much the lighter. Reactants and products are each at their lowest found, and apart, from runs that aren't among those timed here. Atoms count as bonded within 1.22 times the sum of their covalent radii plus 0.1 Å, and hollows of different stacking aren't told apart.", "search": "The learned potential PET-MAD began 32 scans, and refined the lowest, which it also tried at 24 other places. Another learned potential climbed from 32 copies of the lowest tops. DFT tried 1 of the lowest paths, and a lower one may exist. Moves between sites and conformers are taken to be faster than the step. One calculator jumped between all these structures, which is the likely cause of any warning on its trajectory's energy.", "known_errors": ["Against 15 barriers of small molecules on Ru, Rh, Ir and NiAl, derived from measurements (three are those of functionals that match molecular beams, one of them RPBE), the mean absolute error was 0.41 eV (46% of the mean size) in rev-vdW-DF2, 0.50 (55%) in r²SCAN+rVV10, 0.35 (39%) in optB88-vdW and 0.16 (18%) in RPBE. On average rev-vdW-DF2 put the 7 from the gas 0.56 eV (77%) too low, the 5 splittings on the surface 0.29 eV (31%) too low and the 3 recombinations 0.28 eV (22%) too high. In rev-vdW-DF2, 29 differences between them of over 0.2 eV (0.87 on average) were 58% off, and 86% had the right sign. So rev-vdW-DF2 missed our pass mark (0.2 eV and 25%, with differences under 50% off and 85% right in sign). RPBE met it. Trends between faces are barely tested. No measured case had a halogen, a precursor or a large ligand, or was on Mo or a silicide.", "In all 26 whole reactions that were checked against tabulated enthalpies (of metal halides, carbonyls and RuO₄), all four methods put the way from the gaseous precursor to the film too far uphill, by a mean 1.6 to 1.9 eV a molecule (47% to 57% of the mean size). Their spread doesn't show this error, and how it's shared among the steps is unknown.", "A random 162 steps were searched again on PET-MAD alone, about three times as hard and from another seed. In rev-vdW-DF2 its top was over 0.1 eV lower (about 14% of a typical barrier) in 24, and that much higher in 11. Only 10 of the lower ones were converged saddles that lead to the products, and those were at most 0.5 eV lower.", "As a test of the program alone, VASP made r²SCAN+rVV10 single points on the same structures for 1099 steps of smaller fragments without spin. Its barriers differed from our DFT code's by a mean 0.004 eV (0.6% of their mean size), and by at most 0.03."], "outcome": "The top is a saddle that was converged on DFT's forces, with a negative curvature along its mode. DFT relaxations from its two sides gave the structures before and after it. Those could stop at 0.05 eV/Å, so either may be a shelf and no true minimum. The saddle's mode hardly changes the reacting Al–C distance, so it's mainly another motion, such as a turn, a slide or an approach to the slab.", "top_above_the_reactants_eV": {"rev-vdW-DF2": 1.62, "r²SCAN+rVV10": 1.8, "optB88-vdW": 1.66, "RPBE": 1.24, "range": "0.56 eV, 35% of their mean size (0.18 eV without RPBE)"}, "reaction_energy_eV": {"rev-vdW-DF2": 1.3, "r²SCAN+rVV10": 1.73, "optB88-vdW": 1.31, "RPBE": 0.99, "range": "0.74 eV, 56% of their mean size (0.43 eV without RPBE)", "signs": "agree"}, "rates": {"about": "By transition-state theory, at kT/h over the highest in free energy of the top and the two sides, with no tunnelling, diffusion or count of equivalent paths. Where two fragments meet, a constant is per site, and is to be multiplied by both coverages. The adsorbate's atoms vibrate harmonically on a rigid slab, with imaginary modes and those under 50 cm⁻¹ raised to that, which understates the entropy of what is loosely bound.", "°C": [200, 300, 400], "forward": {"rev-vdW-DF2_zero_point_change_to_the_top_eV": -0.05, "rev-vdW-DF2_prefactor_over_the_top_at_300_°C_per_s": "2.1e+14", "log10_rate_constant_per_s": {"rev-vdW-DF2": [-2.5, 0.5, 2.6], "r²SCAN+rVV10": [-4.5, -1.1, 1.2], "optB88-vdW": [-2.9, 0.2, 2.3], "RPBE": [1.6, 3.9, 5.5], "range": [6.1, 5.0, 4.3], "range_without_RPBE": [2.0, 1.6, 1.4]}}, "backward": {"rev-vdW-DF2_zero_point_change_to_the_top_eV": 0.0, "rev-vdW-DF2_prefactor_over_the_top_at_300_°C_per_s": "2.7e+13", "log10_rate_constant_per_s": {"rev-vdW-DF2": [10.0, 10.6, 11.1], "r²SCAN+rVV10": [12.6, 12.8, 12.9], "optB88-vdW": [9.7, 10.4, 10.9], "RPBE": [10.8, 11.3, 11.6], "range": [2.9, 2.4, 2.0], "range_without_RPBE": [2.9, 2.4, 2.0]}}}, "in_rev-vdW-DF2": {"apart": {"AlH(acac)*": "Al to 3 Al and 1 Ru; O to 1 Al (×2); C to 1 Al", "AlH*": "Al to 4 Al; H to 1 Al", "acac*": "O to 1 Al (×2); C to 1 Al (×2)"}, "along_the_path": {"before": {"eV_against_the_top_on_the_structures_mesh": -0.23, "parting_Al1–C8_Å": 2.27, "bonded": "Al to 4 Al and 1 Ru; O to 1 Al (×2); H to 1 Al"}, "top": {"eV_against_the_top_on_the_structures_mesh": 0.0, "parting_Al1–C8_Å": 2.32, "bonded": "Al to 2 Al; O to 1 Al (×2); H to 1 Al"}, "after": {"eV_against_the_top_on_the_structures_mesh": -0.38, "parting_Al1–C8_Å": 3.81, "bonded": "Al to 4 Al; O to 1 Al (×2); H to 1 Al"}}, "at_the_top": {"bonds_to_the_slab_Å": {"Al1–Al(s)": [2.51, 2.73], "O7–Al(s)": [1.82], "O15–Al(s)": [1.83], "H16–Al(s)": [1.86]}, "own_bonds_Å": {"C2–C6": 1.5, "C6–O7": 1.3, "Al1–C8": 2.32, "C6–C8": 1.41, "Al1–C10": 2.48, "C8–C10": 1.45, "C10–C11": 1.5, "C10–O15": 1.3, "Al1–H16": 1.7}, "bader_charge_e": -1.74, "bader_charges_e": {"Al1": 0.68, "C2": 0.02, "C6": 0.7, "O7": -1.37, "C8": -0.31, "C10": 0.63, "C11": 0.02, "O15": -1.36}, "work_function_eV": {"clean": 3.36, "with_it": 3.05}, "largest_move_of_a_slab_atom_Å": 0.19, "wavenumbers_cm-1": "46i 52 65 71 91 124 166 177 190 199 231 246 274 287 358 396 438 502 537 545 618 823 879 916 957 976 993 1006 1010 1167 1221 1341 1343 1362 1380 1405 1408 1413 1427 1436 1470 2883 2909 2961 2973 3032 3036 3060", "structure_Å": "Al1 0.00 0.00 2.12; C2 -3.45 0.06 3.80; H3 -4.43 -0.39 4.04; H4 -2.98 0.42 4.72; H5 -3.65 0.92 3.14; C6 -2.62 -0.95 3.06; O7 -3.16 -1.42 1.98; C8 -1.33 -1.28 3.53; H9 -1.07 -0.83 4.50; C10 -0.37 -2.26 3.08; C11 0.76 -2.66 3.99; H12 0.94 -1.93 4.79; H13 0.51 -3.63 4.45; H14 1.68 -2.80 3.41; O15 -0.52 -2.99 2.02; H16 -1.12 1.27 1.95; Al(s) -1.30 1.30 0.10; Al(s) 1.35 -0.44 0.05; Al(s) -2.94 -1.29 0.18; Al(s) -0.45 -2.94 0.19"}}, "run_times": ["a search for a fragment's poses with the learned potential PET-MAD (100 atoms): 620 s on 16 vCPUs (Intel Xeon).", "a search for a step's saddles with the learned potential PET-MAD (100 atoms): 2,544 s on 16 vCPUs (AMD EPYC).", "rev-vdW-DF2 search for a saddle and its ends in our DFT code, with the learned potential PET-MAD choosing the steps (100 atoms): 1,047 s on 16 vCPUs (AMD EPYC).", "rev-vdW-DF2 relaxation of a slab in our DFT code (84 atoms): 28 s on 16 vCPUs (AMD EPYC).", "rev-vdW-DF2 single point on a slab in our DFT code, with a search for lower electronic states, 3 runs (84 to 100 atoms): 16 to 439 s each on 16 vCPUs (AMD EPYC).", "r²SCAN+rVV10 single point on a slab in our DFT code, with a search for lower electronic states, 2 runs (84 to 100 atoms): 105 to 249 s each on 16 vCPUs (AMD EPYC).", "optB88-vdW single point on a slab in our DFT code, with a search for lower electronic states, 2 runs (84 to 100 atoms): 30 to 86 s each on 16 vCPUs (AMD EPYC).", "RPBE single point on a slab in our DFT code, with a search for lower electronic states, 2 runs (84 to 100 atoms): 25 to 43 s each on 16 vCPUs (AMD EPYC).", "searches for saddles and their ends with a learned potential, and not DFT (100 atoms): 38 s on one shared H100.", "rev-vdW-DF2 force constants of an adsorbate by finite differences in our DFT code, 3 runs (100 atoms): 669 to 850 s each on 16 vCPUs (AMD EPYC)."]}